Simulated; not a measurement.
{"series": "dissociative adsorption, as a guest atom changes (reaction: SiH₄(g) → SiH₃* + H*; crystal: Si; face: (001)-2×1; cover of the other sites: none; at the two atoms of one dimer (bare Si and bare Si))", "what_changes": "a guest atom", "about": "These values are gathered from the members' own records, and the series may have further members that aren't given here. A pair of members is compared in the methods that have both. The methods disagree on it if two put it in opposite orders, each by more than any stated margin, and it's otherwise too close to tell if one is within that margin. Signs are counted likewise. A percentage is null where the mean size is within the margin. Agreement between methods doesn't show that they're right.", "quantities": [{"quantity": "the barrier from the lowest earlier minimum on the surface to the saddle, in eV", "methods_and_checks": ["Plane-wave PAW DFT on slabs in the DFT code, with no zero-point terms. A learned potential proposed the structures, r²SCAN+rVV10 converged them, and any other method is a single point on those. This sort of step missed our check against measurements. Against 3 measured activation energies of hydrides' and HCl's sticking on Si(001) and Ge(001), with zero-point terms added and the lowest of our mechanisms for each, r²SCAN+rVV10 was off by 0.33 eV on average (98% of their mean size), and too low in each. On the same structures the error was 0.26 eV (77%) in HSE06-D3(BJ), 0.21 eV (62%) in rev-vdW-DF2, 0.19 eV (57%) in RPBE. An apparent activation energy of sticking is only a rough measure of the saddle's energy from the gas. RPBE has no dispersion term, so can put a state that dispersion binds, as it does a large adsorbed molecule, far too high. The methods' agreement is therefore also counted without it."], "members": [{"member": "none", "note": "Its own record lists a doubt.", "r²SCAN+rVV10": 0.23, "HSE06-D3(BJ)": 0.26, "rev-vdW-DF2": 0.3, "RPBE": 0.28}, {"member": "with one As atom in the nearest like top site that isn't bonded to the site", "r²SCAN+rVV10": 0.31, "HSE06-D3(BJ)": 0.35, "rev-vdW-DF2": 0.38, "RPBE": 0.16}, {"member": "with one As atom just under the site", "note": "The program warned of one of its states in HSE06-D3(BJ) and RPBE.", "r²SCAN+rVV10": 0.34, "HSE06-D3(BJ)": 0.43, "rev-vdW-DF2": 0.42, "RPBE": 0.21}, {"member": "with one C atom in the nearest like top site that isn't bonded to the site", "r²SCAN+rVV10": 0.18, "HSE06-D3(BJ)": 0.2, "rev-vdW-DF2": 0.25, "RPBE": 0.23}, {"member": "with one C atom just under the site", "note": "Its value was withheld."}, {"member": "with one Ga atom in the nearest like top site that isn't bonded to the site", "r²SCAN+rVV10": 0.34, "HSE06-D3(BJ)": 0.38, "rev-vdW-DF2": 0.4, "RPBE": 0.2}, {"member": "with one Ga atom just under the site", "r²SCAN+rVV10": 0.27, "HSE06-D3(BJ)": 0.3, "rev-vdW-DF2": 0.35, "RPBE": 0.35}, {"member": "with one Ge atom in the nearest like top site that isn't bonded to the site", "r²SCAN+rVV10": 0.26, "HSE06-D3(BJ)": 0.33, "rev-vdW-DF2": 0.35, "RPBE": 0.17}, {"member": "with one Ge atom just under the site", "r²SCAN+rVV10": 0.23, "HSE06-D3(BJ)": 0.26, "rev-vdW-DF2": 0.31, "RPBE": 0.29}, {"member": "with one P atom in the nearest like top site that isn't bonded to the site", "r²SCAN+rVV10": 0.22, "HSE06-D3(BJ)": 0.23, "rev-vdW-DF2": 0.3, "RPBE": 0.28}, {"member": "with one P atom just under the site", "r²SCAN+rVV10": 0.24, "HSE06-D3(BJ)": 0.24, "rev-vdW-DF2": 0.32, "RPBE": 0.3}, {"member": "with one Sb atom in the nearest like top site that isn't bonded to the site", "r²SCAN+rVV10": 0.23, "HSE06-D3(BJ)": 0.25, "rev-vdW-DF2": 0.3, "RPBE": 0.28}, {"member": "with one Sb atom just under the site", "note": "Its own record lists a doubt. The program warned of one of its states in HSE06-D3(BJ).", "r²SCAN+rVV10": 0.33, "HSE06-D3(BJ)": 0.39, "rev-vdW-DF2": 0.41, "RPBE": 0.39}, {"member": "with one Sn atom in the nearest like top site that isn't bonded to the site", "r²SCAN+rVV10": 0.24, "HSE06-D3(BJ)": 0.27, "rev-vdW-DF2": 0.31, "RPBE": 0.29}, {"member": "with one Sn atom just under the site", "r²SCAN+rVV10": 0.21, "HSE06-D3(BJ)": 0.23, "rev-vdW-DF2": 0.29, "RPBE": 0.3}], "agreement": {"margin": 0.03, "all methods but RPBE": {"on_each_member's_sign": {"agree": 14, "disagree": 0}, "on_each_pair's_order": {"agree": 52, "disagree": 0, "too_close_to_tell": 39}}, "all methods": {"on_each_member's_sign": {"agree": 14, "disagree": 0}, "on_each_pair's_order": {"agree": 22, "disagree": 34, "too_close_to_tell": 35}}, "HSE06-D3(BJ) against r²SCAN+rVV10": {"on_each_member's_sign": {"agree": 14, "disagree": 0}, "on_each_pair's_order": {"agree": 53, "disagree": 0, "too_close_to_tell": 38}, "mean_difference": 0.035, "mean_absolute_difference_as_percent_of_the_mean_size": 13.5, "mean_absolute_difference_in_changes_between_members_as_percent_of_their_mean_size": 45.4}, "rev-vdW-DF2 against r²SCAN+rVV10": {"on_each_member's_sign": {"agree": 14, "disagree": 0}, "on_each_pair's_order": {"agree": 53, "disagree": 0, "too_close_to_tell": 38}, "mean_difference": 0.0757, "mean_absolute_difference_as_percent_of_the_mean_size": 29.2, "mean_absolute_difference_in_changes_between_members_as_percent_of_their_mean_size": 13.8}, "RPBE against r²SCAN+rVV10": {"on_each_member's_sign": {"agree": 14, "disagree": 0}, "on_each_pair's_order": {"agree": 23, "disagree": 28, "too_close_to_tell": 40}, "mean_difference": 0.00714, "mean_absolute_difference_as_percent_of_the_mean_size": 30.9, "mean_absolute_difference_in_changes_between_members_as_percent_of_their_mean_size": 156.6}}}, {"quantity": "the largest rise on the whole way from the reactants to the products, any desorption included, in eV", "methods_and_checks": ["Plane-wave PAW DFT on slabs in the DFT code, with no zero-point terms. A learned potential proposed the structures, r²SCAN+rVV10 converged them, and any other method is a single point on those. This sort of step missed our check against measurements. Against 3 measured activation energies of hydrides' and HCl's sticking on Si(001) and Ge(001), with zero-point terms added and the lowest of our mechanisms for each, r²SCAN+rVV10 was off by 0.33 eV on average (98% of their mean size), and too low in each. On the same structures the error was 0.26 eV (77%) in HSE06-D3(BJ), 0.21 eV (62%) in rev-vdW-DF2, 0.19 eV (57%) in RPBE. An apparent activation energy of sticking is only a rough measure of the saddle's energy from the gas. RPBE has no dispersion term, so can put a state that dispersion binds, as it does a large adsorbed molecule, far too high. The methods' agreement is therefore also counted without it."], "members": [{"member": "none", "note": "Its own record lists a doubt.", "r²SCAN+rVV10": 0.23, "HSE06-D3(BJ)": 0.26, "rev-vdW-DF2": 0.3, "RPBE": 0.28}, {"member": "with one As atom in the nearest like top site that isn't bonded to the site", "r²SCAN+rVV10": 0.31, "HSE06-D3(BJ)": 0.35, "rev-vdW-DF2": 0.38, "RPBE": 0.32}, {"member": "with one As atom just under the site", "note": "The program warned of one of its states in HSE06-D3(BJ) and RPBE.", "r²SCAN+rVV10": 0.34, "HSE06-D3(BJ)": 0.43, "rev-vdW-DF2": 0.42, "RPBE": 0.42}, {"member": "with one C atom in the nearest like top site that isn't bonded to the site", "r²SCAN+rVV10": 0.18, "HSE06-D3(BJ)": 0.2, "rev-vdW-DF2": 0.25, "RPBE": 0.23}, {"member": "with one C atom just under the site", "note": "Its value was withheld."}, {"member": "with one Ga atom in the nearest like top site that isn't bonded to the site", "r²SCAN+rVV10": 0.34, "HSE06-D3(BJ)": 0.38, "rev-vdW-DF2": 0.4, "RPBE": 0.35}, {"member": "with one Ga atom just under the site", "r²SCAN+rVV10": 0.27, "HSE06-D3(BJ)": 0.3, "rev-vdW-DF2": 0.35, "RPBE": 0.35}, {"member": "with one Ge atom in the nearest like top site that isn't bonded to the site", "r²SCAN+rVV10": 0.26, "HSE06-D3(BJ)": 0.33, "rev-vdW-DF2": 0.35, "RPBE": 0.32}, {"member": "with one Ge atom just under the site", "r²SCAN+rVV10": 0.23, "HSE06-D3(BJ)": 0.26, "rev-vdW-DF2": 0.31, "RPBE": 0.29}, {"member": "with one P atom in the nearest like top site that isn't bonded to the site", "r²SCAN+rVV10": 0.22, "HSE06-D3(BJ)": 0.23, "rev-vdW-DF2": 0.3, "RPBE": 0.32}, {"member": "with one P atom just under the site", "r²SCAN+rVV10": 0.24, "HSE06-D3(BJ)": 0.24, "rev-vdW-DF2": 0.32, "RPBE": 0.39}, {"member": "with one Sb atom in the nearest like top site that isn't bonded to the site", "r²SCAN+rVV10": 0.23, "HSE06-D3(BJ)": 0.25, "rev-vdW-DF2": 0.3, "RPBE": 0.34}, {"member": "with one Sb atom just under the site", "note": "Its own record lists a doubt. The program warned of one of its states in HSE06-D3(BJ).", "r²SCAN+rVV10": 0.33, "HSE06-D3(BJ)": 0.39, "rev-vdW-DF2": 0.41, "RPBE": 0.45}, {"member": "with one Sn atom in the nearest like top site that isn't bonded to the site", "r²SCAN+rVV10": 0.24, "HSE06-D3(BJ)": 0.27, "rev-vdW-DF2": 0.31, "RPBE": 0.35}, {"member": "with one Sn atom just under the site", "r²SCAN+rVV10": 0.21, "HSE06-D3(BJ)": 0.23, "rev-vdW-DF2": 0.29, "RPBE": 0.3}], "agreement": {"margin": 0.03, "all methods but RPBE": {"on_each_member's_sign": {"agree": 14, "disagree": 0}, "on_each_pair's_order": {"agree": 52, "disagree": 0, "too_close_to_tell": 39}}, "all methods": {"on_each_member's_sign": {"agree": 14, "disagree": 0}, "on_each_pair's_order": {"agree": 35, "disagree": 4, "too_close_to_tell": 52}}, "HSE06-D3(BJ) against r²SCAN+rVV10": {"on_each_member's_sign": {"agree": 14, "disagree": 0}, "on_each_pair's_order": {"agree": 53, "disagree": 0, "too_close_to_tell": 38}, "mean_difference": 0.035, "mean_absolute_difference_as_percent_of_the_mean_size": 13.5, "mean_absolute_difference_in_changes_between_members_as_percent_of_their_mean_size": 45.4}, "rev-vdW-DF2 against r²SCAN+rVV10": {"on_each_member's_sign": {"agree": 14, "disagree": 0}, "on_each_pair's_order": {"agree": 53, "disagree": 0, "too_close_to_tell": 38}, "mean_difference": 0.0757, "mean_absolute_difference_as_percent_of_the_mean_size": 29.2, "mean_absolute_difference_in_changes_between_members_as_percent_of_their_mean_size": 13.8}, "RPBE against r²SCAN+rVV10": {"on_each_member's_sign": {"agree": 14, "disagree": 0}, "on_each_pair's_order": {"agree": 36, "disagree": 2, "too_close_to_tell": 53}, "mean_difference": 0.0771, "mean_absolute_difference_as_percent_of_the_mean_size": 29.8, "mean_absolute_difference_in_changes_between_members_as_percent_of_their_mean_size": 80.0}}}, {"quantity": "the saddle's energy from the gas, in eV", "methods_and_checks": ["Plane-wave PAW DFT on slabs in the DFT code, with no zero-point terms. A learned potential proposed the structures, r²SCAN+rVV10 converged them, and any other method is a single point on those. This sort of step missed our check against measurements. Against 3 measured activation energies of hydrides' and HCl's sticking on Si(001) and Ge(001), with zero-point terms added and the lowest of our mechanisms for each, r²SCAN+rVV10 was off by 0.33 eV on average (98% of their mean size), and too low in each. On the same structures the error was 0.26 eV (77%) in HSE06-D3(BJ), 0.21 eV (62%) in rev-vdW-DF2, 0.19 eV (57%) in RPBE. An apparent activation energy of sticking is only a rough measure of the saddle's energy from the gas. RPBE has no dispersion term, so can put a state that dispersion binds, as it does a large adsorbed molecule, far too high. The methods' agreement is therefore also counted without it."], "members": [{"member": "none", "note": "Its own record lists a doubt.", "r²SCAN+rVV10": -0.18, "HSE06-D3(BJ)": -0.24, "rev-vdW-DF2": -0.06, "RPBE": 0.29}, {"member": "with one As atom in the nearest like top site that isn't bonded to the site", "r²SCAN+rVV10": -0.13, "HSE06-D3(BJ)": -0.22, "rev-vdW-DF2": -0.02, "RPBE": 0.32}, {"member": "with one As atom just under the site", "note": "On a finer k-mesh, r²SCAN+rVV10 gives -0.08 eV. The program warned of one of its states in HSE06-D3(BJ) and RPBE.", "r²SCAN+rVV10": -0.04, "HSE06-D3(BJ)": -0.06, "rev-vdW-DF2": 0.06, "RPBE": 0.42}, {"member": "with one C atom in the nearest like top site that isn't bonded to the site", "r²SCAN+rVV10": -0.21, "HSE06-D3(BJ)": -0.26, "rev-vdW-DF2": -0.09, "RPBE": 0.23}, {"member": "with one C atom just under the site", "note": "Its value was withheld."}, {"member": "with one Ga atom in the nearest like top site that isn't bonded to the site", "r²SCAN+rVV10": -0.1, "HSE06-D3(BJ)": -0.19, "rev-vdW-DF2": 0.01, "RPBE": 0.35}, {"member": "with one Ga atom just under the site", "r²SCAN+rVV10": -0.13, "HSE06-D3(BJ)": -0.2, "rev-vdW-DF2": -0.01, "RPBE": 0.37}, {"member": "with one Ge atom in the nearest like top site that isn't bonded to the site", "r²SCAN+rVV10": -0.16, "HSE06-D3(BJ)": -0.22, "rev-vdW-DF2": -0.04, "RPBE": 0.32}, {"member": "with one Ge atom just under the site", "r²SCAN+rVV10": -0.19, "HSE06-D3(BJ)": -0.25, "rev-vdW-DF2": -0.06, "RPBE": 0.29}, {"member": "with one P atom in the nearest like top site that isn't bonded to the site", "r²SCAN+rVV10": -0.13, "HSE06-D3(BJ)": -0.22, "rev-vdW-DF2": -0.02, "RPBE": 0.32}, {"member": "with one P atom just under the site", "note": "The program warned of one of its states in HSE06-D3(BJ).", "r²SCAN+rVV10": -0.13, "HSE06-D3(BJ)": -0.26, "rev-vdW-DF2": 0.03, "RPBE": 0.39}, {"member": "with one Sb atom in the nearest like top site that isn't bonded to the site", "r²SCAN+rVV10": -0.14, "HSE06-D3(BJ)": -0.23, "rev-vdW-DF2": -0.02, "RPBE": 0.34}, {"member": "with one Sb atom just under the site", "note": "Its own record lists a doubt. The program warned of one of its states in HSE06-D3(BJ).", "r²SCAN+rVV10": -0.02, "HSE06-D3(BJ)": -0.04, "rev-vdW-DF2": 0.09, "RPBE": 0.45}, {"member": "with one Sn atom in the nearest like top site that isn't bonded to the site", "r²SCAN+rVV10": -0.13, "HSE06-D3(BJ)": -0.2, "rev-vdW-DF2": -0.01, "RPBE": 0.35}, {"member": "with one Sn atom just under the site", "r²SCAN+rVV10": -0.18, "HSE06-D3(BJ)": -0.23, "rev-vdW-DF2": -0.03, "RPBE": 0.33}], "agreement": {"margin": 0.03, "all methods but RPBE": {"on_each_member's_sign": {"agree": 4, "disagree": 2, "too_close_to_tell": 8}, "on_each_pair's_order": {"agree": 36, "disagree": 5, "too_close_to_tell": 50}}, "all methods": {"on_each_member's_sign": {"agree": 0, "disagree": 14}, "on_each_pair's_order": {"agree": 35, "disagree": 6, "too_close_to_tell": 50}}, "HSE06-D3(BJ) against r²SCAN+rVV10": {"on_each_member's_sign": {"agree": 13, "disagree": 0, "too_close_to_tell": 1}, "on_each_pair's_order": {"agree": 38, "disagree": 0, "too_close_to_tell": 53}, "mean_difference": -0.0679, "mean_absolute_difference_as_percent_of_the_mean_size": 50.8, "mean_absolute_difference_in_changes_between_members_as_percent_of_their_mean_size": 56.4}, "rev-vdW-DF2 against r²SCAN+rVV10": {"on_each_member's_sign": {"agree": 4, "disagree": 1, "too_close_to_tell": 9}, "on_each_pair's_order": {"agree": 48, "disagree": 0, "too_close_to_tell": 43}, "mean_difference": 0.121, "mean_absolute_difference_as_percent_of_the_mean_size": 90.9, "mean_absolute_difference_in_changes_between_members_as_percent_of_their_mean_size": 28.3}, "RPBE against r²SCAN+rVV10": {"on_each_member's_sign": {"agree": 0, "disagree": 13, "too_close_to_tell": 1}, "on_each_pair's_order": {"agree": 43, "disagree": 0, "too_close_to_tell": 48}, "mean_difference": 0.474, "mean_absolute_difference_as_percent_of_the_mean_size": 355.1, "mean_absolute_difference_in_changes_between_members_as_percent_of_their_mean_size": 46.6}}}, {"quantity": "the adsorption energy, in eV", "methods_and_checks": ["Plane-wave PAW DFT on slabs in the DFT code, with no zero-point terms. A learned potential proposed the structures, r²SCAN+rVV10 converged them, and any other method is a single point on those. This sort of step missed our check against measurements. Against 3 measured activation energies of hydrides' and HCl's sticking on Si(001) and Ge(001), with zero-point terms added and the lowest of our mechanisms for each, r²SCAN+rVV10 was off by 0.33 eV on average (98% of their mean size), and too low in each. On the same structures the error was 0.26 eV (77%) in HSE06-D3(BJ), 0.21 eV (62%) in rev-vdW-DF2, 0.19 eV (57%) in RPBE. An apparent activation energy of sticking is only a rough measure of the saddle's energy from the gas. RPBE has no dispersion term, so can put a state that dispersion binds, as it does a large adsorbed molecule, far too high. The methods' agreement is therefore also counted without it."], "members": [{"member": "none", "note": "Its own record lists a doubt.", "r²SCAN+rVV10": -0.41, "HSE06-D3(BJ)": -0.5, "rev-vdW-DF2": -0.36, "RPBE": 0.01}, {"member": "with one As atom in the nearest like top site that isn't bonded to the site", "r²SCAN+rVV10": -0.44, "HSE06-D3(BJ)": -0.57, "rev-vdW-DF2": -0.39, "RPBE": 0.16}, {"member": "with one As atom just under the site", "note": "On a finer k-mesh, r²SCAN+rVV10 gives -0.42 eV. The program warned of one of its states in HSE06-D3(BJ).", "r²SCAN+rVV10": -0.38, "HSE06-D3(BJ)": -0.48, "rev-vdW-DF2": -0.35, "RPBE": 0.21}, {"member": "with one C atom in the nearest like top site that isn't bonded to the site", "r²SCAN+rVV10": -0.39, "HSE06-D3(BJ)": -0.46, "rev-vdW-DF2": -0.34, "RPBE": 0.0}, {"member": "with one C atom just under the site", "r²SCAN+rVV10": -0.39, "HSE06-D3(BJ)": -0.49, "rev-vdW-DF2": -0.36, "RPBE": 0.11}, {"member": "with one Ga atom in the nearest like top site that isn't bonded to the site", "r²SCAN+rVV10": -0.44, "HSE06-D3(BJ)": -0.57, "rev-vdW-DF2": -0.39, "RPBE": 0.15}, {"member": "with one Ga atom just under the site", "r²SCAN+rVV10": -0.4, "HSE06-D3(BJ)": -0.5, "rev-vdW-DF2": -0.35, "RPBE": 0.02}, {"member": "with one Ge atom in the nearest like top site that isn't bonded to the site", "r²SCAN+rVV10": -0.43, "HSE06-D3(BJ)": -0.55, "rev-vdW-DF2": -0.38, "RPBE": 0.15}, {"member": "with one Ge atom just under the site", "r²SCAN+rVV10": -0.42, "HSE06-D3(BJ)": -0.51, "rev-vdW-DF2": -0.37, "RPBE": 0.0}, {"member": "with one P atom in the nearest like top site that isn't bonded to the site", "r²SCAN+rVV10": -0.36, "HSE06-D3(BJ)": -0.45, "rev-vdW-DF2": -0.31, "RPBE": 0.04}, {"member": "with one P atom just under the site", "note": "The program warned of one of its states in HSE06-D3(BJ).", "r²SCAN+rVV10": -0.37, "HSE06-D3(BJ)": -0.5, "rev-vdW-DF2": -0.29, "RPBE": 0.09}, {"member": "with one Sb atom in the nearest like top site that isn't bonded to the site", "r²SCAN+rVV10": -0.37, "HSE06-D3(BJ)": -0.48, "rev-vdW-DF2": -0.32, "RPBE": 0.05}, {"member": "with one Sb atom just under the site", "note": "Its own record lists a doubt. The program warned of one of its states in HSE06-D3(BJ).", "r²SCAN+rVV10": -0.35, "HSE06-D3(BJ)": -0.43, "rev-vdW-DF2": -0.32, "RPBE": 0.05}, {"member": "with one Sn atom in the nearest like top site that isn't bonded to the site", "r²SCAN+rVV10": -0.37, "HSE06-D3(BJ)": -0.48, "rev-vdW-DF2": -0.32, "RPBE": 0.06}, {"member": "with one Sn atom just under the site", "r²SCAN+rVV10": -0.38, "HSE06-D3(BJ)": -0.46, "rev-vdW-DF2": -0.32, "RPBE": 0.03}], "agreement": {"margin": 0.03, "all methods but RPBE": {"on_each_member's_sign": {"agree": 15, "disagree": 0}, "on_each_pair's_order": {"agree": 32, "disagree": 1, "too_close_to_tell": 72}}, "all methods": {"on_each_member's_sign": {"agree": 0, "disagree": 10, "too_close_to_tell": 5}, "on_each_pair's_order": {"agree": 5, "disagree": 45, "too_close_to_tell": 55}}, "HSE06-D3(BJ) against r²SCAN+rVV10": {"on_each_member's_sign": {"agree": 15, "disagree": 0}, "on_each_pair's_order": {"agree": 37, "disagree": 0, "too_close_to_tell": 68}, "mean_difference": -0.102, "mean_absolute_difference_as_percent_of_the_mean_size": 25.9, "mean_absolute_difference_in_changes_between_members_as_percent_of_their_mean_size": 66.9}, "rev-vdW-DF2 against r²SCAN+rVV10": {"on_each_member's_sign": {"agree": 15, "disagree": 0}, "on_each_pair's_order": {"agree": 38, "disagree": 0, "too_close_to_tell": 67}, "mean_difference": 0.0487, "mean_absolute_difference_as_percent_of_the_mean_size": 12.4, "mean_absolute_difference_in_changes_between_members_as_percent_of_their_mean_size": 35.4}, "RPBE against r²SCAN+rVV10": {"on_each_member's_sign": {"agree": 0, "disagree": 10, "too_close_to_tell": 5}, "on_each_pair's_order": {"agree": 14, "disagree": 27, "too_close_to_tell": 64}, "mean_difference": 0.469, "mean_absolute_difference_as_percent_of_the_mean_size": 119.2, "mean_absolute_difference_in_changes_between_members_as_percent_of_their_mean_size": 256.7}}}, {"quantity": "the reaction energy, in eV"}]}